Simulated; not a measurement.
{"formula": "CoI2", "space_group": "P-3m1", "property": "effective masses", "method": {"name": "r²SCAN+U+rVV10 without spin–orbit coupling or phonons, as the bare bands' conductivity masses, averaged over each edge's carriers at 300 K", "program": "The DFT code and BoltzTraP2 26.3.1"}, "notes": ["A carrier's mass is the harmonic mean over directions.", "The distance to the next band is the least at one k-point, among the states within 0.1 eV of the edge.", "Spin–orbit coupling on its heavy atoms can change the masses markedly.", "The moments are held in their order, which a real crystal may have lost at 300 K. Another order, even of nearly the same energy, can halve or double a heavy mass.", "Values are capped at 50 mₑ. A heavier mass is only rough, and the interpolation's noise can make it far too light.", "These masses can depend strongly on the U, and with the same U two codes differed by a quarter in one of our tests. Real carriers in such a crystal may hop as small polarons, which are left out.", "The remaining notes are on the crystal's structure and ground state.", "In our tests on five chlorides and bromides, the gap in r²SCAN with a U was up to 1.5 eV too narrow.", "With spin–orbit coupling a gap in r²SCAN+U+rVV10 is usually too narrow, so it needn't be nearer the real one than the gap without.", "r²SCAN+U+rVV10 can choose the wrong magnetic order, or give one to a crystal that really has none."], "caution": "Some of these results are doubtful; see the notes after them.", "structure": {"cell": {"a": 4.039, "c": 6.642}, "sites": [["Co", "1a", 0, 0, 0], ["I", "2d", "1/3", "2/3", 0.2357]], "relaxed_in": "r²SCAN+U+rVV10 (U = 2.3 eV on Co)", "starting_structure": "a calculated one from the Materials Project"}, "values": {"electron_mass_mₑ": 12, "electron_masses_by_direction_mₑ": {"in the ab plane": 8.2, "along c": "over 50"}, "electron_density_of_states_mass_mₑ": 18, "effective_density_of_conduction_states_at_300_K_per_cm3": 1.9e+21, "distance_to_the_next_conduction_band_of_its_spin_eV": 0.19, "hole_mass_mₑ": 1.6, "hole_masses_by_direction_mₑ": {"in the ab plane": 1.1, "along c": 32}, "hole_density_of_states_mass_mₑ": 6.8, "effective_density_of_valence_states_at_300_K_per_cm3": 4.5e+20, "distance_to_the_next_valence_band_of_its_spin_eV": 0.0}, "ground_state": {"method": "r²SCAN+U+rVV10", "program": "dft", "energy_above_hull_meV_per_atom": 0, "magnetic_order": "antiferromagnetic"}, "notes_on_the_results": {"notes": ["Electrons: 8.16 mₑ in the ab plane and 1100 along c, with a harmonic mean of 12.2. Their density-of-states mass, with all bands and valleys, is 18.0 mₑ. At the edge's own wavevector, the next band of its spin lies 0.43 eV higher. Among the states within 0.1 eV of the edge, that vertical distance falls to about 0.19 eV.", "The magnetic cell is twice as large as the crystal's primitive cell. That folds the bands, so the next band can be the same one, brought from another wavevector."], "on_the_method": {"known_error": "We have no test on magnets or on bands as narrow as its electrons', whose masses depend strongly on the functional and the U, and whose real carriers often hop as small polarons."}}, "run_times": {"this_property": ["r²SCAN+U+rVV10 single point with band energies, 5 runs (6 atoms, 225 k-points, spin-polarised): from 5 s (bands at 50 k-points) to 23 s (bands at 320 k-points) on 16 vCPUs (AMD EPYC), summing to 77 s.", "r²SCAN+U+rVV10 single point with band energies (6 atoms, 225 k-points, bands at 1 k-point, spin-polarised): 10 s on 4 vCPUs (AMD EPYC).", "BoltzTraP2, band interpolation and Boltzmann transport (6 atoms, 20 bands, 447 irreducible k-points): 16 s on 4 vCPUs (AMD EPYC).", "Together these used 22 vCPU-minutes."]}}